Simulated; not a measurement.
{"formula": "Y3Mg3Zn8", "space_group": "Immm", "property": "optical response and colour of a metal", "method": {"name": "r²SCAN", "program": "dft", "known_error": "In our tests on 21 metals, its reflectance near 633 nm missed the measured one by 4 percentage points in the median, but by 19 to 28 in copper, TiN and AuAl₂, and in an earlier test by 38 in VN."}, "notes": ["The spectrum is that of independent particles, without local fields or spin–orbit coupling. The free electrons' damping isn't calculated, but taken as 0.1 eV. The transitions between bands are smeared by 0.1 eV, and their lifetimes, which would smooth peaks and dips, are left out.", "A reflectance is a flat surface's at normal incidence, and the colour is that of its mirror reflection in daylight. They and ε are means over polarisations. The film is free-standing and has that mean ε, and the sunlight is AM1.5G. The sphere is far smaller than the wavelength, and a value for a range is a mean over photon energy.", "The lowest plasmon is taken as the first energy at which ε₁ rises through zero with an ε₂ under 2, or under 5 if that zero is sharp. The strongest peak of energy loss can lie far higher. Over 8 eV ε₁ often grazes zero, so the plasmon can be many eV wide, and another zero could have counted. Its energy hasn't been tested against measurement."], "structure": {"cell": {"a": 4.387, "b": 9.144, "c": 13.353}, "sites": [["Y", "2a", 0, 0, 0], ["Y", "4i", 0, 0, 0.2932], ["Mg", "2d", 0.5, 0, 0.5], ["Mg", "4h", 0, 0.206, 0.5], ["Zn", "8l", 0, 0.2715, 0.1458], ["Zn", "8l", 0, 0.3652, 0.3349]], "relaxed_in": "r²SCAN", "starting_structure": "a calculated one from the Alexandria database"}, "values": {"unscreened_plasma_energy_of_free_electrons_eV": 4.06, "least_unscreened_plasma_energy_over_polarisations_eV": 3.36, "polarisation_of_plasmon_and_onset": "along a", "lowest_plasmon_eV": 12.7, "interband_onset_eV": null, "reflectance_percent": {"450 nm": 51, "550 nm": 59, "633 nm": 65, "650 nm": 67}, "permittivity_at_633_nm": {"ε1": -11, "ε2": 15}, "interband_ε2": {"0.5 eV": 74, "0.75 eV": 51, "1 eV": 44, "1.25 eV": 39, "1.5 eV": 28, "2 eV": 15, "3 eV": 10, "5 eV": 6.0}, "plasmonic_quality_−ε1/ε2_at_633_nm": 0.71, "colour_CIELAB": {"L*": 82, "a*": 1, "b*": 7, "C*": 7}, "sunlight_absorbed_by_an_opaque_piece_percent": 34, "daylight_through_a_10_nm_film_percent": 30, "width_of_hyperbolic_range_eV": 0.0, "absorption_of_a_small_sphere_in_water_um2_per_um3": {"400 to 700 nm": 20, "700 to 1350 nm": 4.1}, "mean_interband_ε2_from_800_to_2500_nm": 45}, "ground_state": {"method": "r²SCAN", "program": "dft", "energy_above_hull_meV_per_atom": 16, "magnetic_order": "none"}, "notes_on_the_results": {"notes": ["The free electrons' plasma energy is 4.06 eV (5.0 along a, 3.6 along b and 3.4 along c). The plasmon is given for light polarised along a, where the crystal conducts best. That polarisation's ε₁ first rises through zero at 2.86 eV, but with an ε₂ of 11 that is too damped to count as a plasmon. The lowest zero that is sharp, or has little loss, is the plasmon at 12.70 eV.", "For light polarised along a, the ε₂ of the transitions between bands is already over 1 at 0.3 eV, the lowest energy that is looked at, so no onset is given. A clear window, in which it stays under 1 just above the plasmon, is looked for only where the plasmon lies under 5 eV.", "At 633 nm, by axis, ε is −5.3 + 11i along a, −15 + 17i along b and −12 + 18i along c. Depending on the polarisation, it reflects 56% along a, 71% along b and 68% along c, a contrast of 15 points.", "The absorption of a small sphere of it in water has no strong, clear peak between 0.5 and 5 eV, but rises to 82 μm² per μm³ by 5 eV. The sphere's plasmon needs ε₁ near −3.5 and a small ε₂.", "From 2.86 eV to 3.45 eV, ε₁ is negative for one polarisation and positive for another, and that is the widest of several such stretches. But to count as hyperbolic it has to be larger in size than ε₂ in both, and no such range is 0.05 eV wide. Within that stretch it comes nearest at 3.32 eV, where ε is 0.89 + 12i along a, −2.4 + 10i along b and −3.9 + 10i along c."]}, "run_times": {"this_property": ["r²SCAN single point with independent-particle optics (14 atoms, 288 k-points, 144-point k-mesh for the optics, 175 bands, k·p interpolation between the k-points): 41 s on 16 vCPUs (AMD EPYC)."]}}